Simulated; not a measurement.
{"formula": "ZnPt(CN)6", "space_group": "Fm-3m", "property": "orbital make-up of the electronic states", "method": {"name": "r²SCAN, with Löwdin's projections of the states", "program": "our DFT code", "known_error": "In our tests on 61 crystals, our DFT code and VASP agreed within 0.05 eV on a centre and 1 point on a share nine times in ten, but another choice of orbitals often changes a share by 10 to 60% of itself, and typically moves a centre by 0.1 eV, or by 0.3 for an early metal's d and 0.7 for a metal's p."}, "notes": ["Our DFT code projects the states on free atoms' orbitals, made orthogonal by Löwdin's method, and our own script averages over energy, so counts and shares are approximate.", "A shell's centre is the mean energy of the middle 80% of its filled states, over all its element's atoms, and its marks are the means around their 10% and 90% points. Its count includes its share of the bonds, so a formally empty shell has one too.", "What a shell has below the lowest energy that is counted, as in the 2s bands of N, O and F, is left out, so its count can be short.", "In our tests against measurement (in arXiv:1505.05245 and arXiv:2007.11150), r²SCAN put the d states of Zn and Cd 1.6 to 3.2 eV too high.", "Energies are from the valence-band top, and states are counted down to −12 eV, or −17 for Zn 3d. A shell may have gaps between its marks, so its centre is a mean and needn't be a level. Weight in a distant band can pull a mark far out, and the centre too.", "The shares of the highest filled and the lowest empty state are means over any states that are degenerate with them. Those within 0.3 eV can differ, since a flatter band nearby can outweigh that state.", "These states are calculated without spin–orbit coupling, which would split Pt 5d.", "The remaining notes are on the crystal's structure and ground state.", "The gap in r²SCAN is typically 20 to 30% too narrow, by our tests."], "caution": "Some of these results are doubtful; see the notes after them.", "structure": {"cell": {"a": 10.569}, "sites": [["Zn", "4a", 0, 0, 0], ["Pt", "4b", 0.5, 0.5, 0.5], ["C", "24e", 0.3099, 0, 0], ["N", "24e", 0.201, 0, 0]], "relaxed_in": "r²SCAN", "starting_structure": "a calculated one from the Materials Cloud three-dimensional crystals database, as copied in the data set Massive Atomic Diversity"}, "values": {"filled_shells": {"Zn 3d": {"electrons_per_atom": 10.0, "centre_eV": -2.8, "lower_mark_eV": -4.5, "upper_mark_eV": -0.4}, "Pt 5d": {"electrons_per_atom": 8.2, "centre_eV": -4.36, "lower_mark_eV": -7.4, "upper_mark_eV": -0.6}, "C 2p": {"electrons_per_atom": 2.5, "centre_eV": -2.43, "lower_mark_eV": -6.7, "upper_mark_eV": -0.8}, "N 2p": {"electrons_per_atom": 3.6, "centre_eV": -1.88, "lower_mark_eV": -4.8, "upper_mark_eV": -0.5}}, "shares_within_0.3_eV_of_the_valence_band_top_percent": {"N 2p": 36, "Zn 3d": 33, "C 2p": 8, "Pt 5d": 1, "the rest": 22}, "shares_within_0.3_eV_of_the_conduction_band_bottom_percent": {"Pt 5d": 31, "C 2p": 14, "N 2p": 4, "the rest": 51}, "shares_of_the_highest_filled_state_percent": {"N 2p": 37, "Zn 3d": 30, "C 2p": 11, "the rest": 22}, "shares_of_the_lowest_empty_state_percent": {"Pt 5d": 31, "C 2p": 12, "N 2p": 1, "the rest": 56}}, "ground_state": {"method": "r²SCAN", "program": "our DFT code", "energy_above_hull_meV_per_atom": 391, "magnetic_order": "none"}, "notes_on_the_results": {"notes": ["The rest of the states lies in shells that aren't named, such as most elements' outer s, or in no orbital, as between the atoms. At the conduction-band bottom it is so large that the named shells are a poor description. Most metals' empty p shells aren't projected on, so their neighbours' counts and shares take in part of that weight."]}, "run_times": {"this_property": ["Our DFT code, r²SCAN single point with density of states (14 atoms, 4×4×4 k-mesh, 9×9×9 k-mesh for the density of states): 8 s on 16 vCPUs (AMD EPYC)."]}}